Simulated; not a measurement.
{"formula": "C4N5S3", "space_group": "P-1", "property": "refractive index and optical absorption", "method": {"name": "r²SCAN+rVV10 by independent particles, moved to HSE06's gap, without excitons, local fields, phonons or spin–orbit coupling", "program": "dft", "known_error": "We have no test on magnets, and in our tests on 54 other crystals with direct gaps over 1.2 eV, it missed the refractive index measured below the gap by 3% on average."}, "notes": ["The onsets rest on HSE06's gap, which is too narrow in such crystals, and leave out excitons, which lower a real edge and so take back much of that error, or reverse it. In our two tests, that gap lay 0.3 and 0.4 eV above the measured edge of absorption.", "The remaining notes are on the crystal's structure and ground state.", "A real form can lie above another if it is made at high pressure or temperature. DFT can also misrank two forms, as r²SCAN puts rutile above anatase, and hcp Co above bcc.", "r²SCAN+rVV10 can choose the wrong magnetic order, or give one to a crystal that really has none."], "caution": "Some of these results are doubtful; see the notes after them.", "structure": {"cell": {"a": 4.275, "b": 8.328, "c": 9.695, "alpha": 70.96, "beta": 88.53, "gamma": 86.51}, "sites": [["C", "2i", 0.0502, 0.0139, 0.2849], ["C", "2i", 0.0765, 0.8607, 0.8461], ["C", "2i", 0.1928, 0.3384, 0.199], ["C", "2i", 0.3138, 0.2138, 0.3311], ["N", "2i", 0.0021, 0.6963, 0.8898], ["N", "2i", 0.0479, 0.1418, 0.6925], ["N", "2i", 0.2473, 0.0522, 0.3745], ["N", "2i", 0.2713, 0.9246, 0.9179], ["N", "2i", 0.4595, 0.504, 0.6828], ["S", "2i", 0.2802, 0.1266, 0.826], ["S", "2i", 0.3289, 0.5378, 0.1708], ["S", "2i", 0.4479, 0.7001, 0.5731]], "relaxed_in": "r²SCAN+rVV10", "starting_structure": "a measured one from the Crystallography Open Database"}, "values": {"refractive_index_at_long_wavelengths": 2.49, "electronic_permittivity": 6.53, "refractive_index_at_589_nm": 3.02, "refractive_index_at_589_nm_by_polarisation": {"at 35° from a": 1.55, "at 52° from b": 2.28, "at 43° from b": 5.07}, "birefringence_at_long_wavelengths": 1.419, "birefringence_at_589_nm": 3.518, "abbe_number": null, "onset_of_direct_absorption_at_1_per_μm_eV": 1.26, "onset_above_band_gap_eV": 0.08, "onset_of_direct_absorption_at_10_per_μm_eV": 1.31, "direct_absorption_at_589_nm_per_μm": 28, "efficiency_of_an_ideal_solar_cell_0.5_μm_thick_by_direct_absorption_percent": 23.4}, "ground_state": {"method": "r²SCAN+rVV10", "program": "dft", "energy_above_hull_meV_per_atom": 361, "magnetic_order": "antiferromagnetic"}, "notes_on_the_results": {"notes": ["Every transition is moved up by 0.65 eV, which makes the least direct gap 1.26 eV, as in HSE06. The band gap in HSE06 is 1.18 eV, and without phonons nothing is absorbed between the two.", "The transition across r²SCAN+rVV10's least direct gap is forbidden or nearly so: its Kane energy 2|p|²/m is under 0.01 eV. No transition at that point up to 3.0 eV higher has a mean Kane energy of 1 eV. But absorption is strong just above that gap, so the transition across the least direct gap doesn't describe the edge.", "The polarisations' onsets lie close together: their spread, from where one reaches 1 per μm to where all do, is 0.01 eV.", "Up to 8 eV, the mean ε₂, smoothed by 0.1 eV, has peaks of 6.5 at 1.4 eV, 10 at 2.1 eV, 6.1 at 3.3 eV and 5.4 at 5.9 eV.", "Light of 589 nm lies above the direct gap, so the index there is the real part of a complex one, which we haven't tested and which can change fast with the wavelength. The mean index doesn't rise from 656 nm to 486, where it is 2.89 and 1.53, so it has no Abbe number.", "The mean indices, the absorption, its onsets and the efficiency are from n and k averaged over the three principal polarisations, whose permittivities are the eigenvalues of the complex tensor. The electronic permittivity is the mean of those eigenvalues in the static limit, and so needn't be the mean index squared. At 589 nm the three polarisations have indices of 1.57, 2.33 and 5.18, and coefficients 4πk/λ of 1.9, 1.3 and 80 per μm. The principal polarisations aren't all linear here, so their indices differ from those of linear ones, which give the birefringence. Where the polarisations differ much, a real film or powder can be far from their mean, depending on its grains' size and orientation.", "Sunlight (AM1.5G) offers 41.0 mA/cm² above the band gap of 1.18 eV, of which a film 500 nm thick on a mirror, with no reflection at its front, absorbs 29.0 by direct transitions. With only the radiative loss of a perfect absorber with that gap, a film's efficiency would be 23.4%. That is as uncertain as the absorption near the edge.", "The shift exceeds the gap that it corrects, so the strength of the absorption near the edge is uncertain. Where that absorption is strong, the index is uncertain too, even at long wavelengths. In a magnet one shift for all transitions is crude, and those within an ion's own shell, which colour many such crystals, are missing. Local fields, which are strong in a molecule or a molecular ion, would lower the index most along its bonds, and can halve the birefringence.", "The remaining notes are on the crystal's structure and ground state.", "Another structure of this formula, in space group P2_1/c, made of separate C₄N₅S₃ molecules whose atoms are bonded differently, lies 63 meV per atom below the crystal.", "Where a spin is spread over several atoms, as here, the gap in r²SCAN+rVV10 was typically about half of HSE06's in our tests."]}, "run_times": {"this_property": ["HSE06 single point with band energies (48 atoms, 12 k-points, bands at 8 k-points, spin-polarised): 57 s on 32 vCPUs (AMD EPYC).", "r²SCAN+rVV10 single point with independent-particle optics (48 atoms, 80 k-points, 258 bands, k·p interpolation between the k-points, spin-polarised): 3.3 min on 16 vCPUs (AMD EPYC).", "r²SCAN+rVV10 single point with independent-particle optics (48 atoms, 80 k-points, 1 k-point for the optics, 61 empty bands, spin-polarised): 92 s on 16 vCPUs (AMD EPYC).", "Together these used 1.8 vCPU-hours."]}}